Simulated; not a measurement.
{"formula": "NbBr3", "space_group": "P-1", "property": "refractive index and optical absorption", "method": {"name": "r²SCAN+rVV10 by independent particles, moved to HSE06's gap, without excitons, local fields, phonons or spin–orbit coupling", "program": "dft", "known_error": "In our tests on 54 crystals with direct gaps over 1.2 eV, it missed the refractive index measured below the gap by 3% on average, while Abbe numbers were about a quarter too high, and absorption near the edge was often only half the measured."}, "notes": ["The onsets share the error of HSE06's gap. We have no test on such crystals, and in our tests on other compounds of early transition metals HSE06 was usually wider than the measured gap, mostly an edge of absorption, by 0.4 to 1.0 eV.", "Coordinates of k are in the reciprocal axes of the conventional cell."], "caution": "Some of these results are doubtful; see the notes after them.", "structure": {"cell": {"a": 6.131, "b": 6.136, "c": 7.188, "alpha": 69.07, "beta": 66.68, "gamma": 64.1}, "sites": [["Nb", "2i", 0.1285, 0.1284, 0.0003], ["Br", "2i", 0.0742, 0.75, 0.2872], ["Br", "2i", 0.2411, 0.5624, 0.7796], ["Br", "2i", 0.4276, 0.1007, 0.2228]], "relaxed_in": "r²SCAN+rVV10", "starting_structure": "a calculated one from the Alexandria database"}, "values": {"refractive_index_at_long_wavelengths": 2.56, "electronic_permittivity": 6.54, "refractive_index_at_589_nm": 2.78, "refractive_index_at_589_nm_by_polarisation": {"at 39° from c": 2.16, "at 63° from a": 2.37, "at 32° from b": 3.59}, "birefringence_at_long_wavelengths": 0.536, "birefringence_at_589_nm": 1.429, "abbe_number": null, "onset_of_direct_absorption_at_1_per_μm_eV": 1.21, "onset_above_band_gap_eV": 0.09, "onset_of_direct_absorption_at_10_per_μm_eV": 1.57, "direct_absorption_at_589_nm_per_μm": 1.0, "efficiency_of_an_ideal_solar_cell_0.5_μm_thick_by_direct_absorption_percent": 27.8}, "ground_state": {"method": "r²SCAN+rVV10", "program": "dft", "energy_above_hull_meV_per_atom": 53, "magnetic_order": "none"}, "notes_on_the_results": {"notes": ["Every transition is moved up by 0.73 eV, which makes the least direct gap 1.12 eV, as in HSE06. That is also its band gap.", "The transition across r²SCAN+rVV10's least direct gap, at the zone-boundary point k = (0.5, 0.5, 0.5), is forbidden or nearly so: its Kane energy 2|p|²/m is under 0.01 eV. No transition at that point up to 3.0 eV higher has a mean Kane energy of 1 eV.", "Some polarisation reaches 1 per μm at 1.14 eV, and at 1.59 eV all of them do, a spread of 0.45 eV. The first polarisation lies at 52° from c and the last at 31° from a, 78° apart.", "Up to 8 eV, the mean ε₂, smoothed by 0.1 eV, has 5 peaks, of which the lowest in energy and the most prominent are 2.7 at 1.6 eV, 4.9 at 2.5 eV, 5.3 at 5.0 eV and 6.4 at 6.8 eV.", "Light of 589 nm lies above the direct gap, so the index there is the real part of a complex one, which we haven't tested and which can change fast with the wavelength. The mean index rises by 0.0355 from 656 to 486 nm, for an Abbe number of 50.2, which doesn't count, since the crystal absorbs at or near those wavelengths.", "Sunlight (AM1.5G) offers 43.9 mA/cm² above the band gap of 1.12 eV, of which a film 500 nm thick on a mirror, with no reflection at its front, absorbs 36.8. With only the radiative loss of a perfect absorber with that gap, a film's efficiency would be 27.8%. That is as uncertain as the absorption near the edge.", "The shift exceeds the gap that it corrects, so the strength of the absorption near the edge is uncertain. Local fields would lower the index and the absorption most for light polarised perpendicular to its layers. In our tests on four layered semiconductors, that index less the one within the layers was 0.2 to 0.6 too high, so a large birefringence may be half the real one, and a small one many times too small or of the wrong sign.", "The remaining notes are on the crystal's structure and ground state.", "In r²SCAN+rVV10, a gap as narrow as this crystal's is often half the real one, or less."]}, "run_times": {"this_property": ["HSE06 single point with band energies (8 atoms, 80 k-points, bands at 5 k-points): 28 s on 16 vCPUs (Intel Xeon).", "r²SCAN+rVV10 single point with independent-particle optics (8 atoms, 168 k-points, 84-point k-mesh for the optics, 84 bands, k·p interpolation between the k-points): 23 s on 16 vCPUs (Intel Xeon).", "r²SCAN+rVV10 single point with independent-particle optics (8 atoms, 168 k-points, 1 k-point for the optics, 21 empty bands): 14 s on 16 vCPUs (Intel Xeon).", "Together these used 17 vCPU-minutes."]}}